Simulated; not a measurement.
{"formula": "CsKPbF6", "space_group": "P312", "property": "effective masses", "method": {"name": "r²SCAN without spin–orbit coupling or phonons, as the bare bands' conductivity masses, averaged over each edge's carriers at 300 K", "program": "The DFT code and BoltzTraP2 26.3.1", "known_error": "We have no test on bands as narrow as its holes', whose masses depend strongly on the functional, and whose real carriers often hop as small polarons, while in our tests the electrons' masses of 12 semiconductors were 8% off HSE06's."}, "notes": ["A carrier's mass is the harmonic mean over directions.", "The distance to the next band is the least at one k-point, among the states within 0.1 eV of the edge.", "Spin–orbit coupling on its heavy atoms can change the masses markedly.", "Coordinates of k are in the reciprocal axes of the conventional cell.", "The remaining notes are on the crystal's structure and ground state.", "The gap of a halide in r²SCAN is typically 25 to 35% too narrow, by our tests."], "values": {"electron_mass_mₑ": 1.6, "electron_masses_by_direction_mₑ": {"in the ab plane": 1.6, "along c": 1.6}, "electron_density_of_states_mass_mₑ": 1.4, "effective_density_of_conduction_states_at_300_K_per_cm3": 4.3e+19, "conduction_bottom_at": "Γ", "distance_to_the_next_conduction_band_eV": 4.07, "hole_mass_mₑ": 13, "hole_masses_by_direction_mₑ": {"in the ab plane": 17, "along c": 8.9}, "hole_density_of_states_mass_mₑ": 17, "effective_density_of_valence_states_at_300_K_per_cm3": 1.8e+21, "valence_top_at": "near k = (0, 0, 0.1)", "distance_to_the_next_valence_band_eV": 0.0}, "structure": {"cell": {"a": 6.496, "c": 5.844}, "sites": [["Cs", "1a", 0, 0, 0], ["K", "1d", "1/3", "2/3", 0.5], ["Pb", "1f", "2/3", "1/3", 0.5], ["F", "6l", 0.4058, 0.0627, 0.6984]], "relaxed_in": "r²SCAN", "starting_structure": "a calculated one from the Alexandria database"}, "ground_state": {"method": "r²SCAN", "program": "dft", "energy_above_hull_meV_per_atom": 34, "magnetic_order": "none"}, "run_times": {"this_property": ["r²SCAN single point with band energies, 3 runs (9 atoms, 4×4×4 k-mesh): from 6 s (bands at 3 k-points) to 18 s (bands at 44 k-points) on 4 vCPUs (Intel Xeon), summing to 30 s.", "r²SCAN single point with band energies, 3 runs (9 atoms, 4×4×4 k-mesh): from 5 s (bands at 139 k-points) to 27 s (bands at 320 k-points) on 16 vCPUs, summing to 53 s.", "BoltzTraP2, band interpolation and Boltzmann transport (9 atoms, 10 bands, 162 irreducible k-points): 7 s on 4 vCPUs (AMD EPYC).", "Together these used 17 vCPU-minutes."]}}